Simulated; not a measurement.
{"formula": "Ba7Ca2Mn3Cr2O20", "space_group": "C2/m", "property": "dielectric response", "method": {"name": "r²SCAN+U (U = 1.7 eV on Mn and 1 eV on Cr) finite displacements for the vibrations and the Born charges, by forces and Berry phases, and PBEsol+U (U = 2.8 eV on Cr and 3.9 eV on Mn) perturbation theory for the electronic permittivity, at 0 K, in its magnetic order", "program": "dft", "known_error": "In our tests on magnetic insulators, nearly all with a U, PBEsol's electronic permittivity on its own structures was typically 17% above the measured one (17 crystals, whose mean errors ran from 5 to 40%), and in CrN, where it stood in as it does here, both permittivities were about 35% above those of one measured film."}, "notes": ["The indices and the reflectance, at normal incidence, hold well below the gap and above the vibrations, and the polarisability is by Clausius and Mossotti's relation. A single permittivity is a mean over directions, and the single index and the reflectance follow from the mean electronic permittivity. The principal indices are listed lowest first, and the birefringence is their spread.", "Tensors have x along a and y in the plane of a and b, and a Born tensor is that of the atom at its site's listed position, with a row for each direction of the field. An element's sites are numbered in the structure's order.", "The listed frequencies are harmonic, at Γ and transverse, with each degenerate set given once, and a negative one is imaginary. Stability away from Γ wasn't calculated.", "The remaining notes are on the crystal's structure and ground state.", "In our tests on oxides, the gap in r²SCAN with a U missed measured ones by 0.5 eV on average, and was about as often too wide as too narrow.", "r²SCAN+U can choose the wrong magnetic order, or give one to a crystal that really has none.", "With a U, an order of the d orbitals can distort a crystal far more than it really does."], "caution": "Some of these results are doubtful; see the notes after them.", "values": {"static_permittivity": null, "electronic_permittivity": 4.74, "ionic_permittivity": null, "refractive_index": 2.18, "principal_refractive_indices": [2.123, 2.151, 2.255], "birefringence": 0.132, "reflectance_below_the_gap": 0.137, "electronic_polarisability_Å3_per_formula_unit": 66.9, "static_permittivity_tensor": null, "electronic_permittivity_tensor": [[4.51, 0, -0.03], [0, 4.63, 0], [-0.03, 0, 5.08]], "born_charges_e": [{"site": "Ba1", "mean": 2.89, "tensor": [[2.93, 0, -0.08], [0, 2.92, 0], [-0.07, 0, 2.82]]}, {"site": "Ba2", "mean": 2.72, "tensor": [[3.08, 0, -0.01], [0, 3.08, 0], [0, 0, 1.99]]}, {"site": "Ba3", "mean": 2.82, "tensor": [[3.14, 0, 0], [0, 3.13, 0], [0, 0, 2.18]]}, {"site": "Ba4", "mean": 2.91, "tensor": [[2.3, 0, 0.01], [0, 2.3, 0], [-0.03, 0, 4.12]]}, {"site": "Ca", "mean": 3.07, "tensor": [[3.04, 0, 0.03], [0, 3.08, 0], [0.04, 0, 3.1]]}, {"site": "Mn1", "mean": 3.14, "tensor": [[2.34, 0, -0.03], [0, 2.34, 0], [0, 0, 4.73]]}, {"site": "Mn2", "mean": 3.35, "tensor": [[2.89, 0, 0.02], [0, 2.91, 0], [0.01, 0, 4.25]]}, {"site": "Cr", "mean": 3.75, "tensor": [[2.9, 0, 0.45], [0, 4.23, 0], [0.52, 0, 4.12]]}, {"site": "O1", "mean": -2.07, "tensor": [[-2.97, 0, -0.7], [0, -1.39, 0], [-0.95, 0, -1.84]]}, {"site": "O2", "mean": -2.35, "tensor": [[-2.95, 0, -0.78], [0, -1.61, 0], [-0.77, 0, -2.47]]}, {"site": "O3", "mean": -1.99, "tensor": [[-0.85, 0, -0.17], [0, -1.3, 0], [-0.06, 0, -3.83]]}, {"site": "O4", "mean": -2.1, "tensor": [[-2.67, 0, 0.18], [0, -1.32, 0], [0.2, 0, -2.31]]}, {"site": "O5", "mean": -2.33, "tensor": [[-1.93, 0.57, 0.37], [0.57, -2.61, -0.67], [0.39, -0.68, -2.46]]}, {"site": "O6", "mean": -2.1, "tensor": [[-1.66, 0.59, -0.07], [0.58, -2.33, 0.14], [-0.1, 0.17, -2.31]]}, {"site": "O7", "mean": -2.13, "tensor": [[-1.69, -0.7, 0.22], [-0.92, -2.93, 0.48], [0.24, 0.65, -1.77]]}], "infrared_active_frequencies_cm-1": [-60, -31, 57, 62, 75, 89, 98, 101, 104, 107, 115, 120, 129, 132, 135, 137, 138, 153, 158, 160, 181, 213, 253, 253, 258, 269, 303, 306, 317, 331, 337, 347, 350, 378, 383, 398, 398, 425, 425, 455, 525, 541, 541, 596, 596, 631, 714, 728, 785, 842, 912], "permittivity_that_each_adds": null, "other_optical_frequencies_cm-1": [45, 46, 82, 82, 88, 88, 101, 110, 110, 120, 124, 125, 128, 129, 134, 144, 150, 161, 215, 226, 228, 230, 231, 267, 267, 327, 330, 334, 342, 345, 365, 377, 378, 406, 420, 420, 444, 527, 527, 559, 593, 594, 643, 733, 744, 777, 849, 880], "highest_polar_longitudinal_frequency_cm-1": 933}, "structure": {"cell": {"a": 10.091, "b": 5.83, "c": 17.488, "beta": 101.14}, "sites": [["Ba", "2a", 0, 0, 0], ["Ba", "4i", 0.1456, 0, 0.437], ["Ba", "4i", 0.2271, 0, 0.6801], ["Ba", "4i", 0.388, 0, 0.1652], ["Ca", "4i", 0.0739, 0, 0.2235], ["Mn", "2d", 0, 0.5, 0.5], ["Mn", "4i", 0.4508, 0, 0.3529], ["Cr", "4i", 0.303, 0, 0.909], ["O", "4i", 0.1317, 0, 0.8743], ["O", "4i", 0.278, 0, 0.293], ["O", "4i", 0.3289, 0, 0.0059], ["O", "4i", 0.3769, 0, 0.5698], ["O", "8j", 0.0072, 0.2708, 0.293], ["O", "8j", 0.0966, 0.2804, 0.5698], ["O", "8j", 0.1289, 0.2649, 0.1271]], "relaxed_in": "r²SCAN+U (U = 1.7 eV on Mn and 1 eV on Cr)", "starting_structure": "a calculated one from the Materials Project"}, "ground_state": {"method": "r²SCAN+U", "program": "dft", "energy_above_hull_meV_per_atom": 0, "magnetic_order": "antiferromagnetic"}, "notes_on_the_results": {"notes": ["Perturbation theory here doesn't take r²SCAN with spin, so the electronic permittivity is PBEsol+U's, on the same structure. HSE06 gave no electronic permittivity. One of its runs stopped before its end. So PBEsol stood in for HSE06, with a U of 2.8 eV on Cr and 3.9 eV on Mn. In our tests PBEsol+U's value was 8 to 34% above HSE06's in seven magnets, and 81% in one with a narrow gap, so it doesn't compare well with another crystal's in HSE06.", "The static permittivity is too unsure to count as a result. A vibration at Γ is imaginary, at 60i cm⁻¹, so in r²SCAN+U the crystal would distort, unless zero-point motion or heat holds it. The ions' response holds only at a minimum. Moving the atoms along the vibration at 60i cm⁻¹ would lower the space group to C2. From the electrons and the real vibrations alone, the static permittivity would be 18.9 along b, and from 14.8 to 17.1 in the plane of a and c, with a mean of 16.9. That leaves out a polar vibration that came out imaginary or at zero, so a real crystal's value may be far higher for a field along that vibration's dipole.", "The lowest optical vibration's kinetic energy is 54% O and 45% Ba, and the highest one's 73% O and 27% Cr.", "By site, the lowest vibration's kinetic energy is 51% O3 and 45% Ba1.", "With so narrow a gap the electronic permittivity can be far off.", "The structure's symmetry forbids piezoelectricity.", "For comparison, the crystal was relaxed again and calculated wholly in PBEsol, with a U of 2.8 eV on Cr and 3.9 eV on Mn. Its volume there is 2.1% smaller. Its gap on the k-mesh is then 0.56 eV. That gives a mean electronic permittivity of 4.81 and no firm static one, with the lowest vibration at 137i cm⁻¹. That relaxation, and any run in PBEsol with phonons or Berry phases, count in this record's times, but not in its values.", "The remaining notes are on the crystal's structure and ground state.", "The crystal's relaxation began in space group R-3m with 34 atoms in the primitive cell, and didn't keep that symmetry."]}, "run_times": {"this_property": ["r²SCAN+U finite-difference Γ-point phonons with their ground state (68 atoms, 49 k-points, spin-polarised): 86 min on 32 vCPUs (Intel Xeon).", "r²SCAN+U single point with Berry-phase polarisation, 17 runs (68 atoms, 196 k-points, spin-polarised): 4.6 to 23 min each on 16 vCPUs, summing to 3.1 h.", "r²SCAN+U single point with Berry-phase polarisation, 46 runs (68 atoms, 196 k-points, spin-polarised): 7.0 to 20 min each on 32 vCPUs, summing to 9.2 h.", "HSE06 single point, unfinished (68 atoms, 15 k-points, spin-polarised): 5.0 h on 16 vCPUs (AMD EPYC).", "PBEsol+U single point, 5 runs (68 atoms, spin-polarised): from 14 s (15 k-points) to 1.9 min (80 k-points) on 16 vCPUs, summing to 3.8 min.", "PBEsol+U search for the lowest filling of the orbitals (68 atoms, 6 k-points, spin-polarised, light settings): 7.6 min on 16 vCPUs (Intel Xeon).", "PBEsol+U single point with band energies, 4 runs (68 atoms, 49 k-points, spin-polarised): from 48 s to 66 s (both of those: bands at 33 k-points) on 16 vCPUs (AMD EPYC), summing to 4.0 min.", "PBEsol+U DFPT permittivity and Born charges with their ground state (68 atoms, 49 k-points, further k-points of its own for the field's response, spin-polarised): 5.6 min on 16 vCPUs (AMD EPYC).", "PBEsol+U relaxation (68 atoms, 25 k-points, spin-polarised, 9 steps): 87 s on 16 vCPUs (Intel Xeon).", "PBEsol+U DFPT Γ-point phonons, permittivity and Born charges with their ground state (68 atoms, 49 k-points, further k-points of its own for the field's response, spin-polarised): 1.8 h on 16 vCPUs (AMD EPYC).", "Together these used 503 vCPU-hours."]}}